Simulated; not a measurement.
{"formula": "HfZrBiSb", "space_group": "P-6m2", "property": "plasma frequency and Fermi velocity", "method": {"name": "r²SCAN+rVV10", "program": "The DFT code and BoltzTraP2 26.3.1", "known_error": "In our tests on 28 metals, its plasma frequencies missed the measured ones by 13% in the median and were mostly too high, most of all in the magnets Fe and FeSn, at 1.7 and 2.6 times the measured."}, "notes": ["BoltzTraP2 interpolated the bands from 1472 irreducible k-points. The sums over the Fermi surface are at 300 K, without spin–orbit coupling. The plasma frequency is Drude's, unscreened. All electrons are taken to have one mean free path λ, which isn't calculated. Correlations that make electrons heavier are left out."], "structure": {"cell": {"a": 4.139, "c": 13.549}, "sites": [["Hf", "2g", 0, 0, 0.3657], ["Zr", "2h", "1/3", "2/3", 0.1378], ["Bi", "1a", 0, 0, 0], ["Bi", "1d", "1/3", "2/3", 0.5], ["Sb", "2i", "2/3", "1/3", 0.2538]], "relaxed_in": "r²SCAN+rVV10", "starting_structure": "a calculated one from the Open Quantum Materials Database"}, "values": {"plasma_frequency_eV": 2.27, "rms_fermi_velocity_1e5_m_per_s": 3.75, "resistivity_times_mean_free_path_1e-16_ohm_m2": 38.3, "lowest_plasma_frequency_eV": 1.79, "highest_plasma_frequency_eV": 2.47, "resistivity_times_mean_free_path_along_best_axis_1e-16_ohm_m2": 33.2, "resistivity_times_mean_free_path_along_worst_axis_1e-16_ohm_m2": 55.1}, "ground_state": {"method": "r²SCAN+rVV10", "program": "dft", "energy_above_hull_meV_per_atom": 71, "magnetic_order": "none"}, "notes_on_the_results": {"notes": ["The plasma frequency is 2.47 eV in the ab plane and 1.79 along c, with a root mean square of 2.27. On their own k-mesh, these sums have 0.35 states per eV and atom at the Fermi level.", "The resistivity times λ is 33.2 × 10⁻¹⁶ Ω m² in the ab plane and 55.1 along c, with a harmonic mean of 38.3."]}, "run_times": {"this_property": ["r²SCAN+rVV10 single point with band energies (8 atoms, 300 k-points, bands at 48 k-points): 36 s on 4 vCPUs (Intel Xeon).", "r²SCAN+rVV10 single point with band energies, 8 runs (8 atoms, 300 k-points): from 8 s (bands at 90 k-points) to 65 s (bands at 576 k-points) on 16 vCPUs, summing to 4.5 min.", "BoltzTraP2, band interpolation and Boltzmann transport, 5 runs (8 atoms): from 3 s (8 bands, 48 irreducible k-points) to 22 s (8 bands, 1,472 irreducible k-points) on 4 vCPUs (AMD EPYC), summing to 36 s.", "Together these used 76 vCPU-minutes."]}}